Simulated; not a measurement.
{"formula": "Sr2NbWO6", "space_group": "Fm-3m", "property": "orbital make-up of the electronic states", "method": {"name": "r²SCAN+U (U = 3 eV on W), with Löwdin's projections of the states", "program": "our DFT code", "known_error": "In our tests on eleven compounds of Cr to Ni, VASP's U, which acts on other orbitals than our DFT code's, gave the d states 1 to 9 points more of the valence edge, in one made the lowest empty state another band's, and moved the d states' centre up by up to 0.4 eV and the anion's p down by up to 0.6 in the five where those were compared, while another choice of orbitals often changes a share by 10 to 60% of itself."}, "notes": ["Our DFT code projects the states on free atoms' orbitals, made orthogonal by Löwdin's method, and our own script averages over energy, so counts and shares are approximate.", "A shell's centre is the mean energy of the middle 80% of its filled states, over all its element's atoms, and its marks are the means around their 10% and 90% points. Its count includes its share of the bonds, so a formally empty shell has one too.", "What a shell has below the lowest energy that is counted, as in the 2s bands of N, O and F, is left out, so its count can be short.", "Energies are from the valence-band top, and states are counted down to −12 eV. A shell may have gaps between its marks, so its centre is a mean and needn't be a level. Weight in a distant band can pull a mark far out, and the centre too.", "The U lowers the filled states of the shell that it acts on and raises the empty ones, so these figures depend on its size.", "The shares of the highest filled and the lowest empty state are means over any states that are degenerate with them. Those within 0.3 eV can differ, since a flatter band nearby can outweigh that state.", "The rest of the states lies in shells that aren't named, such as most elements' outer s, or in no orbital, as between the atoms. Most metals' empty p shells aren't projected on, so their neighbours' counts and shares take in part of that weight.", "The empty d shell of Sr is projected on for the shares, and not for the counts.", "The d shell of Sr is wide enough to take in part of the neighbours' states, so its weight in the filled states can be too high.", "These states are calculated without spin–orbit coupling, which would split W 5d.", "The remaining notes are on the crystal's structure and ground state.", "The gap in r²SCAN+U may be too narrow, but a U on Mo or W can also open a gap in a crystal that is really a metal.", "The magnetic orders were compared without spin–orbit coupling, which is strong on W, and can change which is lowest.", "r²SCAN+U can choose the wrong magnetic order, or give one to a crystal that really has none."], "caution": "The crystal's structure or ground state is in some doubt; see the notes after the results.", "values": {"filled_shells": {"Nb 4d": {"electrons_per_atom": 2.7, "centre_eV": -6.34, "lower_mark_eV": -7.8, "upper_mark_eV": -2.1}, "W 5d": {"electrons_per_atom": 3.9, "centre_eV": -4.0, "lower_mark_eV": -7.4, "upper_mark_eV": -0.6}, "O 2p": {"electrons_per_atom": 5.1, "centre_eV": -5.25, "lower_mark_eV": -7.3, "upper_mark_eV": -3.6}}, "shares_within_0.3_eV_of_the_valence_band_top_percent": {"W 5d": 59, "O 2p": 38, "Sr 4d": 1, "Nb 4d": 1, "the rest": 1}, "shares_within_0.3_eV_of_the_conduction_band_bottom_percent": {"Nb 4d": 60, "W 5d": 25, "O 2p": 7, "Sr 4d": 6, "the rest": 2}, "shares_of_the_highest_filled_state_percent": {"W 5d": 58, "O 2p": 41, "the rest": 1}, "shares_of_the_lowest_empty_state_percent": {"Nb 4d": 60, "W 5d": 28, "Sr 4d": 7, "O 2p": 4, "the rest": 2}}, "structure": {"cell": {"a": 8.089}, "sites": [["Sr", "8c", 0.25, 0.25, 0.25], ["Nb", "4a", 0, 0, 0], ["W", "4b", 0.5, 0.5, 0.5], ["O", "24e", 0.2448, 0, 0]], "relaxed_in": "r²SCAN+U (U = 3 eV on W)", "starting_structure": "a calculated one from the Materials Project"}, "ground_state": {"method": "r²SCAN+U", "program": "our DFT code", "energy_above_hull_meV_per_atom": 69, "magnetic_order": "antiferromagnetic"}, "notes_on_the_results": {"notes": ["The remaining notes are on the crystal's structure and ground state.", "The lowest calculated mixture of competing phases rests on the fitted energy of W, with which that metal's compounds are usually off by 0.1 eV for each of its atoms, and seldom by over 0.3. Alloys and other metal-rich compounds of W are left out in r²SCAN+U, and one of them might lower the mixture."]}, "run_times": {"this_property": ["Our DFT code, r²SCAN+U single point with density of states, 2 runs (20 atoms, 100 k-points, 700-point k-mesh for the density of states, spin-polarised): 45 to 48 s each on 16 vCPUs (AMD EPYC).", "Of these, the runs added for the analysis of the shells (methods run: r²SCAN+U) used 12 vCPU-minutes.", "Of these, the runs added for the analysis of the band edges (methods run: r²SCAN+U) used 13 vCPU-minutes.", "A calculation may also rest on runs that weren't added for it."]}}